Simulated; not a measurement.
{"formula": "Pt3Au5", "space_group": "P2/m", "property": "relaxed structure and formation energy", "method": {"name": "r²SCAN", "program": "dft", "known_error": "On alloys and other crystals with few anions or none in our tests, it missed measured formation enthalpies by 0.05 eV per atom and volumes by 1.5% on average. Its competing phases and elements may have used any of our builds. Put on one zero, their energies agreed within 0.13 meV per atom in nine of ten, but about one magnetic run in fifty ended in another state."}, "notes": ["A learned potential took the relaxation's first steps, and DFT finished it. No distortion of lower symmetry was looked for, except any that an order of spins or orbitals brings, so the crystal may be unstable against one.", "The values with spin–orbit coupling rest on a further run, with no atom moved. All the others leave it out.", "The hull is built from a list of measured and predicted phases of these elements, in the same method. Most of those were relaxed by a learned potential and then loosely by DFT, which in a few left the potential's cell as it was.", "In our tests the cohesive energies of 22 transition metals missed by 0.4 eV per atom on average, and a compound carries its elements' errors in proportion.", "The states at the Fermi level are averaged over about 0.1 eV.", "A label such as Pt1 counts that element's sites, in the structure's order.", "The formation energy is relative to fcc Pt and fcc Au.", "Our list of phases has no other structure of this formula, so none was compared."], "structure": {"cell": {"a": 2.815, "b": 9.779, "c": 4.874, "beta": 90}, "sites": [["Pt", "1a", 0, 0, 0], ["Pt", "1b", 0, 0.5, 0], ["Pt", "1g", 0.5, 0, 0.5], ["Au", "1h", 0.5, 0.5, 0.5], ["Au", "4o", 0.249, 0.2483, 0.7511]], "relaxed_in": "r²SCAN", "before_relaxation": {"source": "a calculated one from the Alexandria database", "space_group": "P2/m", "cell": {"a": 2.828, "b": 9.859, "c": 4.951, "beta": 90.37}, "sites": [["Pt", "1a", 0, 0, 0], ["Pt", "1b", 0, 0.5, 0], ["Pt", "1g", 0.5, 0, 0.5], ["Au", "1h", 0.5, 0.5, 0.5], ["Au", "4o", 0.2486, 0.2476, 0.7511]]}}, "values": {"formation_energy_eV_per_atom": 0.038, "energy_above_hull_meV_per_atom": 38, "cohesive_energy_eV_per_atom": 4.23, "band_gap_eV": 0.0, "states_at_fermi_level_per_eV_per_atom": 0.39, "unenhanced_sommerfeld_coefficient_mJ_per_K2_per_mol_of_atoms": 0.92, "density_g_per_cm3": 19.43, "volume_Å3_per_atom": 16.77, "magnetic_order": "none", "formation_energy_with_spin_orbit_eV_per_atom": 0.036, "band_gap_with_spin_orbit_eV": 0.0, "states_at_fermi_level_with_spin_orbit_per_eV_per_atom": 0.42, "dimensions_of_bonding": 3, "is_polar": false, "nearest_neighbours_Å": {"Au–Au": 2.8, "Pt–Au": 2.8}, "neighbours": {"Pt1": "4 Au at 2.80 Å and 6 Pt at 2.81 Å", "Pt2": "8 Au (4 at 2.81 and 4 at 2.83 Å) and 2 Pt at 2.81 Å", "Pt3": "4 Au at 2.81 Å and 6 Pt at 2.81 Å", "Au1": "4 Pt at 2.81 Å and 6 Au (2 at 2.81 and 4 at 2.84 Å)", "Au2": "7 Au at 2.80 to 2.84 Å and 3 Pt (1 at 2.80, 1 at 2.81 and 1 at 2.83 Å)"}, "lowest_mixture_of_other_formulas": [{"formula": "Au", "share_of_atoms": 0.625}, {"formula": "Pt", "share_of_atoms": 0.375}], "energy_above_that_mixture_meV_per_atom": 38}, "notes_on_the_results": {"notes": ["No lower state came from starting with parallel spins. The first, coarse run had moments, which died in the relaxation."]}, "run_times": {"relaxation_and_ground_state": ["The learned potential PET-MAD, first guess at the structure, which DFT may not use (8 atoms): 11 s on 4 vCPUs (AMD EPYC).", "r²SCAN single point, 4 runs (8 atoms): from 13 s (240 k-points, light settings) to 30 s (240 k-points, spin-polarised, light settings) on 4 vCPUs (Intel Xeon), summing to 92 s.", "r²SCAN single point (8 atoms, 640 k-points): 21 s on 16 vCPUs (Intel Xeon).", "r²SCAN relaxation, 3 runs (8 atoms, 5 steps): from 12 s (288 k-points, spin-polarised) to 32 s (640 k-points) on 16 vCPUs, summing to 76 s.", "r²SCAN single point with band energies (8 atoms, 324 k-points, bands at 489 k-points): 18 s on 16 vCPUs (Intel Xeon).", "r²SCAN single point with density of states (8 atoms, 150 k-points, 1,200-point k-mesh for the density of states): 10 s on 16 vCPUs (Intel Xeon).", "r²SCAN+SOC single point with density of states (8 atoms, 150 k-points, 1,200-point k-mesh for the density of states): 49 s on 16 vCPUs (Intel Xeon).", "Together these used 53 vCPU-minutes."]}}